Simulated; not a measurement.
{"reaction": "Cu(mmp) → Cu + mmp", "what": "Loss of mmp from (1-methoxy-2-methyl-2-propoxo)copper as a radical, in the gas", "ligands": {"mmp": "1-methoxy-2-methyl-2-propoxo"}, "about": "Each species is calculated as one uncharged molecule in vacuum, in its lowest form found, whatever its form in a real solid, liquid or vapour. Molecules are chosen to fill series, and some have never been made.", "series": ["Loss of mmp from M(mmp) as a radical, in the gas", "Loss of X from CuX as a radical, in the gas"], "method": {"program": "The DFT code, in Gaussian basis sets, with all electrons and scalar relativity (X2C).", "structures": "Shapes, conformers and spins were searched with the learned potential OrbMol-v2. The lowest few of each spin were then relaxed in PBE0-D3(BJ), which also gave the harmonic vibrations. That used x2c-TZVPPall on C and H, and the energies' basis on other atoms.", "energies": "Single points on those structures, each with a search for lower electronic states, in x2c-TZVPPall (quadruple zeta from K on) with added diffuse functions, and with no counterpoise correction. Open shells are unrestricted, and so is a singlet where that lowers it. Each species has the spin that is lowest in ωB97M-V, which is the main method. ωB97M(2) is a double hybrid. Its second-order term can fail badly for a partly filled d shell, above all in the first row.", "CCSD(T)": "On restricted Hartree–Fock orbitals, in x2c-TZVPPall, plus MP2's change on going to x2c-QZVPPall with added diffuse functions. Hf to Hg instead have cc-pwCVTZ-PP and cc-pwCVQZ-PP, with core potentials. The valence is correlated, with any shells just under it, and the rest is frozen. It isn't extrapolated to a complete basis. Where CCSD(T)'s reference wasn't Hartree–Fock's lowest determinant, both runs of MP2 kept that reference, by maximum overlap. ", "thermal_terms": "An ideal gas at 1 bar, of rigid rotors with PBE0-D3(BJ)'s unscaled harmonic vibrations. The entropy of modes under about 100 cm⁻¹ is damped by Grimme's formula. Only one conformer counts, so entropies and free energies of floppy molecules are rough. All the methods share these terms, and the spin–orbit shift.", "charges_and_bond_orders": "Intrinsic charges and spin populations come from the DFT code's own form of intrinsic atomic orbitals, and bond orders are Wiberg–Mayer indices in similar orbitals.", "spin_orbit_coupling": "Only degenerate radicals' first-order lowering is counted, from their PBE0 orbitals, or for a free atom from the DFT code's built-in PBE atom."}, "check_against_measurements": "This reaction counts as unchecked, as the check had too few cases like it. On 30 measured transition metals' bond enthalpies (nearly all to F, Cl or methyl, and none of them to Zr or Hf), ωB97M-V is off by a mean of 18 kJ/mol (4.8%), and passes the marks that were set beforehand.", "check_of_the_search": "Of 139 random reactions that were searched again, with 2.5 times the effort and other random starts, 0 of 263 species and 2 of 32 saddles came out over 4 kJ/mol lower. The largest fall in a barrier was 41 kJ/mol (13%). The reaction enthalpies moved by a mean of 0.1 kJ/mol (0.04%). That leaves out 1 whose repeat hadn't ended.", "doubts": ["Some of these results are doubtful; see the notes after them."], "products_less_reactants": {"enthalpy_at_298_K_kJ_per_mol": {"ωB97M-V": 279.9, "PBE0-D3(BJ)": 249.2, "r²SCAN-D4": 264.9, "ωB97M(2)": 292.1, "CCSD(T)": 309.7}, "agreement": "The 5 values agree on its sign. They span 60 kJ/mol, or 22% of ωB97M-V's.", "its_parts_kJ_per_mol": {"ωB97M-V electronic energy": 283.8, "spin–orbit shift": 0.0, "PBE0-D3(BJ) zero-point energy": -6.0, "heating to 298 K": 2.1}, "PBE0-D3(BJ)_entropy_at_298_K_J_per_mol_K": 131, "ωB97M-V_Gibbs_energy_at_1_bar_kJ_per_mol": {"298 K": 241, "500 K": 213, "700 K": 185}, "D3(BJ)_dispersion's_part_of_PBE0's_value_kJ_per_mol": 8.8}, "the_broken_bond_in_PBE0-D3(BJ)": {"ligand": "mmp", "binds": "by 2 of its 2 possible donor atoms", "distances_Å": {"Cu–O": [1.822, 2.271]}, "sum_of_those_bonds'_orders": 0.65, "ligand's_intrinsic_charge_e": -0.64, "ligand's_Bader_charge_e": -0.62, "electronic_energy_to_part_the_unrelaxed_fragments_kJ_per_mol": 270, "their_relaxation_afterwards_kJ_per_mol": {"the rest": 0, "the ligand": -18}}, "ceilings_on_the_rate": {"method": "A rough ceiling, as no path was searched: the equilibrium constant, times the rate at which the two products would rejoin if every collision of hard spheres 5 Å across did so, and at most kT/h. A barrier to rejoining, a change of spin or the need to line up makes the real rate lower, perhaps by powers of ten. It's the forward rate alone, in the high-pressure limit, so a small molecule at a reactor's pressure can be far slower, and a surface far faster. The rates aren't checked against measurements, and an error of 10 kJ/mol changes one 8-fold at 300 °C. The methods share their entropies, whose error can be tenfold too, and isn't in the spread.", "200 °C": {"log10_of_the_rate_per_s": {"ωB97M-V": -14.1, "PBE0-D3(BJ)": -10.8, "r²SCAN-D4": -12.5, "ωB97M(2)": -15.5, "CCSD(T)": -17.4}, "spread_across_methods_in_powers_of_ten": 6.7, "in_ωB97M-V": {"set_by": "the products' parting", "ΔH_kJ_per_mol": 280, "log10_of_the_prefactor_of_exp(−ΔH/RT)_per_s": 16.8}}, "300 °C": {"log10_of_the_rate_per_s": {"ωB97M-V": -8.8, "PBE0-D3(BJ)": -6.0, "r²SCAN-D4": -7.4, "ωB97M(2)": -9.9, "CCSD(T)": -11.5}, "spread_across_methods_in_powers_of_ten": 5.5, "in_ωB97M-V": {"set_by": "the products' parting", "ΔH_kJ_per_mol": 280, "log10_of_the_prefactor_of_exp(−ΔH/RT)_per_s": 16.8}}, "400 °C": {"log10_of_the_rate_per_s": {"ωB97M-V": -5.0, "PBE0-D3(BJ)": -2.6, "r²SCAN-D4": -3.8, "ωB97M(2)": -5.9, "CCSD(T)": -7.3}, "spread_across_methods_in_powers_of_ten": 4.7, "in_ωB97M-V": {"set_by": "the products' parting", "ΔH_kJ_per_mol": 280, "log10_of_the_prefactor_of_exp(−ΔH/RT)_per_s": 16.8}}}, "species": [{"species": "Cu(mmp)", "name": "(1-methoxy-2-methyl-2-propoxo)copper", "formula": "C5H11CuO2", "spin": "singlet", "spins_tried": ["singlet", "triplet"], "starts_relaxed": {"by the learned potential": 30, "by DFT, until clearly higher": 3}, "in_PBE0-D3(BJ)": {"bonds_to_the_centre": [{"ligand": "mmp", "count": 1, "binds": "by 2 of its 2 possible donor atoms", "distances_Å": {"Cu–O": [1.822, 2.271]}, "sum_of_those_bonds'_orders": 0.65, "ligand's_intrinsic_charge_e": -0.64}], "angles_degrees": {"O–Cu–O": [86]}, "centre's_charge_e": {"intrinsic": 0.64, "Bader": 0.61}, "dipole_moment_D": 4.23, "highest_filled_level_eV": -5.69, "orbital_gap_eV": 3.73, "zero_point_energy_kJ_per_mol": 414.6, "entropy_at_298_K_J_per_mol_K": 418, "strongest_harmonic_infrared_bands_[cm⁻¹,km/mol]": [[989, 70], [1155, 144], [1201, 64], [3010, 78], [3135, 67]], "atoms_Å": "Cu 0.000 0.000 0.000; O -0.977 0.029 1.538; C -2.202 0.654 1.327; C -2.759 1.076 2.683; C -3.187 -0.289 0.632; C -2.034 1.930 0.490; O -1.399 1.626 -0.747; C -1.153 2.771 -1.524; H -3.718 1.593 2.592; H -2.048 1.730 3.191; H -2.899 0.188 3.301; H -2.822 -0.555 -0.362; H -3.273 -1.204 1.219; H -4.180 0.156 0.526; H -3.006 2.393 0.281; H -1.410 2.642 1.045; H -0.671 2.449 -2.447; H -0.497 3.475 -0.997; H -2.089 3.283 -1.772"}}, {"species": "Cu", "name": "copper atom", "formula": "Cu", "spin": "doublet", "⟨S²⟩_in_ωB97M-V": 0.75, "in_PBE0-D3(BJ)": {"centre's_intrinsic_spin_population": 1.0, "dipole_moment_D": 0.0, "highest_filled_level_eV": -5.53, "orbital_gap_eV": 2.73, "zero_point_energy_kJ_per_mol": 0.0, "entropy_at_298_K_J_per_mol_K": 166, "atoms_Å": "Cu 0.000 0.000 0.000"}}, {"species": "mmp", "name": "1-methoxy-2-methyl-2-propoxyl radical", "formula": "C5H11O2", "smiles": "COCC(C)(C)[O]", "spin": "doublet", "⟨S²⟩_in_ωB97M-V": 0.755}], "notes_on_the_results": {"doubts": ["ωB97M-V's reaction energy is 30 kJ/mol below CCSD(T)'s 314 (both electronic), so the main value is unsure.", "The DFT code warned of Cu in CCSD(T) (reference not lowest), so that method's value is less sure."]}, "run_times": ["search over shapes, conformers and spins, with the learned potential OrbMol-v2, 2 runs (18 to 19 atoms): 52 to 61 s each on 4 vCPUs (AMD EPYC).", "PBE0-D3(BJ) relaxations and vibrations, in the DFT code, 2 runs (18 to 19 atoms): 111 to 379 s each on 8 vCPUs (AMD EPYC).", "single points in four functionals, with PBE0's charges and bond orders, in the DFT code, 2 runs (18 to 19 atoms): 78 to 706 s each on 8 vCPUs (AMD EPYC).", "PBE0-D3(BJ) relaxations and vibrations, in the DFT code (1 atoms): 16 s on 4 vCPUs (AMD EPYC).", "single points in four functionals, with PBE0's charges and bond orders, in the DFT code (1 atoms): 23 s on 4 vCPUs (AMD EPYC).", "CCSD(T) in a triple-zeta basis, and MP2 in a quadruple-zeta one, in the DFT code, 2 runs (18 to 19 atoms): 993 to 1,728 s each on 16 vCPUs (AMD EPYC).", "CCSD(T) in a triple-zeta basis, and MP2 in a quadruple-zeta one, in the DFT code, 2 runs (1 atoms): 8 to 10 s each on 4 vCPUs (AMD EPYC).", "PBE0-D3(BJ) single points of the two unrelaxed fragments, in the DFT code (18 atoms): 17 s on 4 vCPUs (AMD EPYC)."]}